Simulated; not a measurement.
{"formula": "PdCuAu", "space_group": "Cmcm", "property": "Mössbauer parameters", "of": {"nucleus": "197Au"}, "method": {"name": "r²SCAN", "program": "dft", "known_error": "Those of linear gold(I) were 11 to 38% too small, and those of square-planar gold(III) up to 1.9 mm/s off, most of all where the measured one is near zero."}, "notes": ["Spin–orbit coupling is left out, which can move the gradients at and beside Au. In our tests it moved some heavy elements' by next to nothing, and Bi's in Bi₂Se₃ by over half."], "values": {"sites": {"Au": {"isomer_shift_mm_per_s": null, "quadrupole_splitting_mm_per_s": -0.29, "Vzz_1e21_V_per_m2": -2.68, "asymmetry": 0.32, "Vzz_axis": "along a (towards a neighbouring Au)"}}}, "structure": {"cell": {"a": 2.765, "b": 15.675, "c": 4.083}, "sites": [["Pd", "4c", 0, 0.1057, 0.25], ["Cu", "4c", 0, 0.4596, 0.25], ["Au", "4c", 0, 0.2964, 0.25]], "relaxed_in": "r²SCAN", "starting_structure": "a calculated one from the Alexandria database"}, "ground_state": {"method": "r²SCAN", "program": "dft", "energy_above_hull_meV_per_atom": 59, "magnetic_order": "none"}, "notes_on_the_results": {"notes": ["The parameters are for atoms at rest. Velocities are for the γ ray of 77.3 keV. The splitting has the sign of eQVzz, for the ground level's tabulated quadrupole moment Q of +547 mb (Stone, IAEA, INDC(NDS)-0833, 2021).", "At Au the isomer shift comes out as +0.32 mm/s.", "At Au, a coarser mesh of k-points changes the quadrupole splitting by 0.02 mm/s.", "By Löwdin's projections in the DFT code, Au's d orbitals hold 9.75 electrons, and dxy + dx²−y² − (dxz + dyz)/2 − dz² is +0.02, with z along the axis of Vzz. These counts move charge from anions to cations, so they compare only between sites with like neighbours, and to about 0.03 electron. A positive imbalance makes Vzz more positive, but uneven p orbitals, which aren't counted, often outweigh it.", "The isomer shift is against a source in Pt, from the density at the nucleus by a straight line that is fitted to the measured shifts of 12 sites. It misses those by nearly a fifth of their range, so the shift isn't given as a value.", "The remaining notes are on the crystal's structure and ground state.", "The crystal's relaxation began in space group P2_1/m with 6 atoms in the primitive cell, and ended within 0.03 Å of the higher symmetry of space group Cmcm."]}, "run_times": {"this_property": ["r²SCAN single point with electric field gradients (6 atoms, 4,416 k-points): 22 s on 16 vCPUs (Intel Xeon).", "r²SCAN single point with electric field gradients on a coarser k-mesh as a check (6 atoms, 2,184 k-points): 96 s on 4 vCPUs (Intel Xeon).", "r²SCAN single point (6 atoms, 980 k-points): 64 s on 4 vCPUs (Intel Xeon).", "Together these used 17 vCPU-minutes."]}}